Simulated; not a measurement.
{"formula": "OsBrCl6", "space_group": "C2/c", "property": "effective masses", "method": {"name": "r²SCAN+rVV10 without spin–orbit coupling or phonons, as the bare bands' conductivity masses, averaged over each edge's carriers at 300 K", "program": "The DFT code and BoltzTraP2 26.3.1"}, "notes": ["A carrier's mass is the harmonic mean over directions.", "The distance to the next band is the least at one k-point, among the states within 0.1 eV of the edge.", "Spin–orbit coupling on its heavy atoms can change the masses markedly.", "The moments are held in their order, which a real crystal may have lost at 300 K. Another order, even of nearly the same energy, can halve or double a heavy mass.", "Values are capped at 50 mₑ. A heavier mass is only rough, and the interpolation's noise can make it far too light.", "The remaining notes are on the crystal's structure and ground state.", "Without a U, the gap in r²SCAN+rVV10 of a compound with moments on an open d shell can be several times too narrow.", "The magnetic orders were compared without spin–orbit coupling, which is strong on Os, and can change which is lowest.", "r²SCAN+rVV10 can choose the wrong magnetic order, or give one to a crystal that really has none."], "caution": "Some of these results are doubtful; see the notes after them.", "values": {"electron_mass_mₑ": 29, "electron_masses_by_direction_mₑ": {"at 8° from [101]": 13, "along b": "over 50", "at 11° from [10−1]": "over 50"}, "electron_density_of_states_mass_mₑ": 14, "effective_density_of_conduction_states_at_300_K_per_cm3": 1.3e+21, "distance_to_the_next_conduction_band_of_its_spin_eV": 0.0, "hole_mass_mₑ": 13, "hole_masses_by_direction_mₑ": {"at 11° from [101]": 6.8, "along b": 21, "at 8° from [10−1]": 26}, "hole_density_of_states_mass_mₑ": 11, "effective_density_of_valence_states_at_300_K_per_cm3": 8.6e+20, "distance_to_the_next_valence_band_of_its_spin_eV": 0.0}, "structure": {"cell": {"a": 9.77, "b": 9.129, "c": 10.252, "beta": 100.31}, "sites": [["Os", "4c", 0.25, 0.25, 0], ["Br", "4e", 0, 0.5092, 0.25], ["Cl", "8f", 0.0354, 0.1869, 0.0407], ["Cl", "8f", 0.172, 0.4919, 0.9488], ["Cl", "8f", 0.1855, 0.1758, 0.7863]], "relaxed_in": "r²SCAN+rVV10", "starting_structure": "a calculated one from the Alexandria database"}, "ground_state": {"method": "r²SCAN+rVV10", "program": "dft", "energy_above_hull_meV_per_atom": 39, "magnetic_order": "antiferromagnetic"}, "notes_on_the_results": {"notes": ["Electrons: 12.8 mₑ at 8° from [101], 60 along b and 100 at 11° from [10−1], with a harmonic mean of 28.6. Their density-of-states mass, with all bands and valleys, is 13.7 mₑ. At the edge's own wavevector, the next band of its spin lies 0.04 eV higher. Among the states within 0.1 eV of the edge, that vertical distance falls to zero.", "HSE06 puts a band edge in another valley, so the masses may differ from these.", "The gap of these bands, 0.81 eV, is well under HSE06's, 1.76, so their edges may be other states than the real ones, or have other shapes.", "The magnetic cell is twice as large as the crystal's primitive cell. That folds the bands, so the next band can be the same one, brought from another wavevector."], "on_the_method": {"known_error": "We have no test on magnets or on bands as narrow as its electrons' and holes', whose masses depend strongly on the functional, and whose real carriers often hop as small polarons."}}, "run_times": {"this_property": ["r²SCAN+rVV10 single point with band energies, 6 runs (32 atoms, 48 k-points, spin-polarised): from 52 s (bands at 22 k-points) to 2.9 min (bands at 160 k-points) on 16 vCPUs, summing to 13 min.", "BoltzTraP2, band interpolation and Boltzmann transport (32 atoms, 24 bands, 133 irreducible k-points): 4 s on 4 vCPUs (Intel Xeon).", "Together these used 3.3 vCPU-hours."]}}